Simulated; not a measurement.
{"formula": "Ca2H3Br", "space_group": "P-3m1", "property": "orbital make-up of the electronic states", "method": {"name": "r²SCAN, with Löwdin's projections of the states", "program": "our DFT code", "known_error": "In our tests on 61 crystals, our DFT code and VASP agreed within 0.05 eV on a centre and 1 point on a share nine times in ten, but another choice of orbitals often changes a share by 10 to 60% of itself, and typically moves a centre by 0.1 eV, or by 0.3 for an early metal's d and 0.7 for a metal's p."}, "notes": ["Our DFT code projects the states on free atoms' orbitals, made orthogonal by Löwdin's method, and our own script averages over energy, so counts and shares are approximate.", "A shell's centre is the mean energy of the middle 80% of its filled states, over all its element's atoms, and its marks are the means around their 10% and 90% points. Its count includes its share of the bonds, so a formally empty shell has one too.", "Energies are from the valence-band top, and states are counted down to −12 eV, or −17 for Br 4p. A shell may have gaps between its marks, so its centre is a mean and needn't be a level. Weight in a distant band can pull a mark far out, and the centre too.", "The shares of the highest filled and the lowest empty state are means over any states that are degenerate with them. Those within 0.3 eV can differ, since a flatter band nearby can outweigh that state.", "The rest of the states lies in shells that aren't named, such as most elements' outer s, or in no orbital, as between the atoms. Most metals' empty p shells aren't projected on, so their neighbours' counts and shares take in part of that weight.", "The empty d shell of Ca is projected on for the shares, and not for the counts.", "The d shell of Ca is wide enough to take in part of the neighbours' states, so its weight in the filled states can be too high.", "These states are calculated without spin–orbit coupling, which would split Br 4p.", "The remaining notes are on the crystal's structure and ground state.", "The gap in r²SCAN is typically 20 to 30% too narrow, by our tests."], "structure": {"cell": {"a": 3.894, "c": 6.855}, "sites": [["Ca", "2d", "1/3", "2/3", 0.185], ["H", "1a", 0, 0, 0], ["H", "2d", "1/3", "2/3", 0.8512], ["Br", "1b", 0, 0, 0.5]], "relaxed_in": "r²SCAN", "starting_structure": "a calculated one from the Materials Project"}, "values": {"filled_shells": {"H 1s": {"electrons_per_atom": 1.7, "centre_eV": -3.71, "lower_mark_eV": -5.6, "upper_mark_eV": -2.0}, "Br 4p": {"electrons_per_atom": 5.7, "centre_eV": -5.07, "lower_mark_eV": -6.1, "upper_mark_eV": -4.1}}, "shares_within_0.3_eV_of_the_valence_band_top_percent": {"H 1s": 90, "Ca 3d": 6, "Br 4p": 1, "the rest": 4}, "shares_within_0.3_eV_of_the_conduction_band_bottom_percent": {"Ca 3d": 75, "H 1s": 1, "Br 4p": 1, "the rest": 23}, "shares_of_the_highest_filled_state_percent": {"H 1s": 97, "Br 4p": 1, "the rest": 2}, "shares_of_the_lowest_empty_state_percent": {"Ca 3d": 78, "the rest": 21}}, "ground_state": {"method": "r²SCAN", "program": "our DFT code", "energy_above_hull_meV_per_atom": 14, "magnetic_order": "none"}, "run_times": {"this_property": ["Our DFT code, r²SCAN single point with density of states, 2 runs (6 atoms, 256 k-points, 2,312-point k-mesh for the density of states): 12 to 13 s each on 4 vCPUs (AMD EPYC).", "Of these, the runs added for the analysis of the shells (methods run: r²SCAN) used 52 vCPU-seconds.", "Of these, the runs added for the analysis of the band edges (methods run: r²SCAN) used 48 vCPU-seconds.", "A calculation may also rest on runs that weren't added for it."]}}